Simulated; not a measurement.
{"formula": "CsK2CuO2", "space_group": "I4/mmm", "property": "refractive index and optical absorption", "method": {"name": "r²SCAN by independent particles, moved to HSE06's gap, without excitons, local fields, phonons or spin–orbit coupling", "program": "dft", "known_error": "In our tests on 54 crystals with direct gaps over 1.2 eV, it missed the refractive index measured below the gap by 3% on average, while Abbe numbers were about a quarter too high, and absorption near the edge was often only half the measured."}, "notes": ["The onsets share the error of HSE06's gap. In our tests on 80 compounds of Cu or Ag, HSE06 missed the measured gap by 0.35 eV on average, and was usually too narrow.", "Coordinates of k are in the reciprocal axes of the conventional cell.", "The remaining notes are on the crystal's structure and ground state.", "r²SCAN binds monovalent Cu in oxides too weakly against divalent Cu and the metal, by about 0.1 eV for each Cu atom in our test against measurement. So it makes Cu₂O unstable against CuO and Cu, though the real one is stable.", "r²SCAN puts Cu's and Ag's filled d levels too high, so such a compound's gap is typically 0.8 to 1.5 eV too narrow, and can close."], "caution": "The crystal's structure or ground state is in some doubt; see the notes after the results.", "structure": {"cell": {"a": 5.274, "c": 9.666}, "sites": [["Cs", "2a", 0, 0, 0], ["K", "4d", 0, 0.5, 0.25], ["Cu", "2b", 0, 0, 0.5], ["O", "4e", 0, 0, 0.3155]], "relaxed_in": "r²SCAN", "starting_structure": "a calculated one, made by putting other elements into a structure from the Materials Project or the Crystallography Open Database and relaxing it with the learned potential PET-OMat"}, "values": {"refractive_index_at_long_wavelengths": 1.82, "electronic_permittivity": 3.32, "refractive_index_at_589_nm": 1.89, "refractive_index_at_589_nm_by_polarisation": {"across c": 1.87, "along c": 1.93}, "birefringence_at_long_wavelengths": 0.053, "birefringence_at_589_nm": 0.068, "abbe_number": 16, "onset_of_direct_absorption_at_1_per_μm_eV": 3.25, "onset_above_band_gap_eV": 0.32, "onset_of_direct_absorption_at_10_per_μm_eV": 4.35, "direct_absorption_at_589_nm_per_μm": 0, "efficiency_of_an_ideal_solar_cell_0.5_μm_thick_by_direct_absorption_percent": 2.4}, "ground_state": {"method": "r²SCAN", "program": "dft", "energy_above_hull_meV_per_atom": 14, "magnetic_order": "none"}, "notes_on_the_results": {"notes": ["Every transition is moved up by 1.12 eV, which makes the least direct gap 3.05 eV, as in HSE06. The band gap in HSE06 is 2.93 eV, and without phonons nothing is absorbed between the two.", "The transition across r²SCAN's least direct gap, at a point near k = (0.51, 0, 0), is forbidden or nearly so: its Kane energy 2|p|²/m is under 0.01 eV. The first transition at that point whose mean Kane energy is 1 eV or more lies 1.31 eV higher.", "Some polarisation reaches 1 per μm at 3.23 eV, and at 4.31 eV all of them do, a spread of 1.08 eV. By axis, it is first reached at 4.31 eV across c and 3.23 eV along c.", "Up to 10 eV, the mean ε₂, smoothed by 0.1 eV, has 5 peaks, of which the lowest in energy and the most prominent are 0.51 at 3.5 eV, 4.2 at 6.0 eV, 3.4 at 6.8 eV and 1.9 at 8.8 eV.", "Sunlight (AM1.5G) offers 2.3 mA/cm² above the band gap of 2.93 eV, of which a film 500 nm thick on a mirror, with no reflection at its front, absorbs 1.0 by direct transitions. With only the radiative loss of a perfect absorber with that gap, a film's efficiency would be 2.4%.", "The remaining notes are on the crystal's structure and ground state.", "The crystal's relaxation began in space group I4mm with 6 atoms in the primitive cell, and ended within 0.03 Å of the higher symmetry of space group I4/mmm.", "The crystal lies 14 meV per atom above another structure of this formula, one from our own calculations in space group Pnma."]}, "run_times": {"this_property": ["HSE06 single point with band energies (6 atoms, 75 k-points, bands at 5 k-points): 9 s on 16 vCPUs (Intel Xeon).", "r²SCAN single point with independent-particle optics (6 atoms, 128 k-points, 55 bands, k·p interpolation between the k-points): 18 s on 4 vCPUs (Intel Xeon).", "r²SCAN single point with independent-particle optics (6 atoms, 128 k-points, 1 k-point for the optics, 11 empty bands): 8 s on 4 vCPUs (Intel Xeon).", "Together these used 4.1 vCPU-minutes."]}}